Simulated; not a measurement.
{"formula": "LaSbO4", "space_group": "P2_1/c", "property": "point defect", "of": {"defect": "interstitial H"}, "method": {"name": "HSE06 supercell at one k-point, with the atoms held where r²SCAN left them after a search in PBEsol, and corrected for its size", "program": "VASP 6.6.1, with our DFT code for the band gap and the permittivities, and pydefect 0.10.1 for the correction", "known_error": "This sort of defect wasn't checked systematically, but donors' levels deeper than 0.1 eV were 0.3 eV from measured ones on average, and anion vacancies' 0.5 eV."}, "notes": ["Charges from +1 to −1 were calculated, in a supercell of 96 atoms whose images lie 10.8 Å apart. There, at one mean-value k-point, away from Γ, VASP relaxed eleven defect structures with PBEsol, and then, with r²SCAN, the best at each charge that the defect held. A relaxation stops, often at its first step in the second functional, once it is predicted to gain under 4 meV more in the first or 8 meV in the second, and that gain is counted. One that runs out of steps may have up to 50 meV left. The size correction (after Kumagai and Oba) uses a static permittivity of 12.4 to 18.3 by axis.", "Only its likeliest places were calculated, so a lower one may have been missed. Only the nearest neighbours are listed, so longer bonds may be left out.", "The remaining notes are on the crystal's structure and ground state.", "The gap in r²SCAN is typically 20 to 30% too narrow, by our tests."], "caution": "Some of these results are doubtful; see the notes after them.", "values": {"host_band_gap_eV": 4.96, "stable_charges": [1, -1], "transition_levels": [{"charges": "+1/-1", "above_valence_band_eV": 3.79, "below_conduction_band_eV": 1.17}]}, "structure": {"cell": {"a": 5.421, "b": 5.095, "c": 13.672, "beta": 109.52}, "sites": [["La", "4e", 0.1553, 0.1994, 0.1638], ["Sb", "4e", 0.4189, 0.2485, 0.4306], ["O", "4e", 0.0877, 0.1244, 0.333], ["O", "4e", 0.2563, 0.5638, 0.4722], ["O", "4e", 0.3632, 0.0714, 0.5552], ["O", "4e", 0.4948, 0.1045, 0.8136]], "relaxed_in": "r²SCAN", "starting_structure": "a calculated one from the Materials Project"}, "ground_state": {"method": "r²SCAN", "program": "our DFT code", "energy_above_hull_meV_per_atom": 0, "magnetic_order": "none"}, "notes_on_the_results": {"notes": ["VASP then ran HSE06 on five of the defect's structures and on the perfect cell, with the atoms held. Those are the states that were stable in r²SCAN or might become so, and the hybrid hasn't tested any other charge. The valence-band top is the perfect cell's highest level, moved by r²SCAN's step from its k-point to the true top, and the gap of 5.0 eV is HSE06's by our DFT code. These values leave out spin–orbit coupling, which hardly changes the ground state's gap.", "As the Fermi level rises through the gap, the defect's charge goes from +1 to −1. (+1/−1) lies 3.79 eV above the valence-band top and 1.17 eV below the conduction-band bottom. It takes more than one electron at once (negative U), and there the charge 0 lies 0.51 eV higher.", "Counting from the valence-band top, the study from r²SCAN's energies, in the same gap, has (+1/−1) at 3.71 eV.", "At a charge of +1, it has 1 O at 0.99 Å. At a charge of −1, it has 1 O at 0.98 Å, and one O atom has moved 0.9 Å towards it.", "In r²SCAN the lowest state at a charge of −1 came from the proton's own structure, and lies 1.17 eV below the best from the other starting structures. From +1 to that state the H stays bonded to O, and one Sb–O bond lengthens from 2.08 to 2.80 Å.", "HSE06 often makes so wide a gap too narrow, by a few tenths of an eV or, in the widest, by over 2 eV, so levels may lie further from one edge or both than is given, and one just inside the true gap may be missed.", "The remaining notes are on the crystal's structure and ground state.", "Only estimates put some other structures of this formula higher, so one may still be lower. They rest partly on a stored DFT result in ABINIT's r²SCAN, shifted by a fit to the scale of our DFT code's r²SCAN, and partly on a structure that a learned potential relaxed, and DFT didn't."]}, "run_times": {"this_property": ["Our DFT code, r²SCAN single point (24 atoms, 32 k-points): 17 s on 4 vCPUs (AMD EPYC).", "Our DFT code, HSE06 single point (24 atoms, 18 k-points): 1.7 min on 16 vCPUs (AMD EPYC).", "Our DFT code, r²SCAN single point with band energies (24 atoms, 60 k-points, bands at 4 k-points): 11 s on 16 vCPUs (AMD EPYC).", "Our DFT code, r²SCAN DFPT Γ-point phonons, permittivity and Born charges with their ground state (24 atoms, 32 k-points, further k-points of its own for the field's response): 80 s on 16 vCPUs (AMD EPYC).", "pydefect, finite-size charge corrections, 21 runs: 2 to 7 s each on 4 vCPUs (AMD EPYC), summing to 60 s.", "Its runs, timed or not, include those on the perfect crystal, and the semilocal search for the defect's structures."]}}